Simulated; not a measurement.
{"formula": "Mg3(AsO4)2·8H2O", "space_group": "C2/m", "property": "refractive index and optical absorption", "method": {"name": "r²SCAN+rVV10 by independent particles, moved to HSE06's gap, without excitons, local fields, phonons or spin–orbit coupling", "program": "dft", "known_error": "In our tests on 54 crystals with direct gaps over 1.2 eV, it missed the refractive index measured below the gap by 3% on average, while Abbe numbers were about a quarter too high, and absorption near the edge was often only half the measured."}, "notes": ["Local fields would lower the index and the absorption most for light polarised perpendicular to its layers. In our tests on four layered semiconductors, that index less the one within the layers was 0.2 to 0.6 too high, so a large birefringence may be half the real one, and a small one many times too small or of the wrong sign.", "The onsets share the error of HSE06's gap. In our tests on 19 crystals other than halides to which it gave over 6 eV, HSE06 missed the measured gap, mostly an edge of absorption, by 0.65 eV on average, and was usually too narrow.", "The remaining notes are on the crystal's structure and ground state.", "The gap in r²SCAN+rVV10 is typically 20 to 30% too narrow, by our tests."], "values": {"refractive_index_at_long_wavelengths": 1.59, "electronic_permittivity": 2.53, "refractive_index_at_589_nm": 1.6, "refractive_index_at_589_nm_by_polarisation": {"at 17° from a": 1.59, "along b": 1.61, "at 32° from c": 1.62}, "birefringence_at_long_wavelengths": 0.03, "birefringence_at_589_nm": 0.03, "abbe_number": 70, "onset_of_direct_absorption_at_1_per_μm_eV": 6.54, "onset_above_band_gap_eV": 0.19, "onset_of_direct_absorption_at_10_per_μm_eV": 7.28, "direct_absorption_at_589_nm_per_μm": 0, "efficiency_of_an_ideal_solar_cell_0.5_μm_thick_by_direct_absorption_percent": 0.0}, "measured": ["Measured: refractive index 1.571 (hoernesite, monoclinic, at 589 nm)."], "structure": {"cell": {"a": 10.208, "b": 13.061, "c": 4.712, "beta": 105.15}, "sites": [["Mg", "2a", 0, 0, 0], ["Mg", "4g", 0, 0.3831, 0], ["H", "8j", 0.0364, 0.2127, 0.2832], ["H", "8j", 0.1257, 0.2966, 0.489], ["H", "8j", 0.1228, 0.0817, 0.6418], ["H", "8j", 0.1872, 0.1308, 0.9525], ["As", "4i", 0.3158, 0, 0.3758], ["O", "4i", 0.149, 0, 0.3802], ["O", "4i", 0.4079, 0, 0.7285], ["O", "8j", 0.0976, 0.2704, 0.2863], ["O", "8j", 0.0987, 0.1142, 0.812], ["O", "8j", 0.1577, 0.3902, 0.7909]], "relaxed_in": "r²SCAN+rVV10", "starting_structure": "a guess, made by putting other elements into another crystal's structure, and relaxing or resizing it with learned potentials"}, "ground_state": {"method": "r²SCAN+rVV10", "program": "dft", "energy_above_hull_meV_per_atom": 0, "magnetic_order": "none"}, "notes_on_the_results": {"notes": ["Every transition is moved up by 1.29 eV, which makes the least direct gap 6.35 eV, as in HSE06. That is also its band gap.", "The transition across r²SCAN+rVV10's least direct gap, at Γ, is forbidden or nearly so: its Kane energy 2|p|²/m is under 0.01 eV. The first transition at that point whose mean Kane energy is 1 eV or more lies 0.11 eV higher.", "Some polarisation reaches 1 per μm at 6.47 eV, and at 6.79 eV all of them do, a spread of 0.32 eV. The first polarisation lies at 34° from c and the last along b, 90° apart.", "Up to 13 eV, the mean ε₂, smoothed by 0.1 eV, has peaks of 1.3 at 9.1 eV and 2.5 at 11.4 eV."]}, "run_times": {"this_property": ["HSE06 single point with band energies (37 atoms, 24 k-points, bands at 3 k-points): 29 s on 16 vCPUs (Intel Xeon).", "r²SCAN+rVV10 single point with independent-particle optics (37 atoms, 75 k-points, 167 bands, k·p interpolation between the k-points): 34 s on 16 vCPUs (Intel Xeon).", "r²SCAN+rVV10 single point with independent-particle optics (37 atoms, 75 k-points, 1 k-point for the optics, 57 empty bands): 21 s on 16 vCPUs (Intel Xeon).", "Together these used 22 vCPU-minutes."]}}